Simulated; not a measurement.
{"formula": "YGe2", "space_group": "Cmcm", "property": "surface energy and work function", "of": {"face": "(0 1 0)", "terminations": ["Ge, with Ge at 0.15 Å beneath it as cut", "Y, with Ge at 0.99 Å beneath it as cut"]}, "method": {"name": "r²SCAN on a slab", "program": "dft", "known_error": "In our r²SCAN tests, work functions were 0.2 eV too low on average and up to 0.7 (37 faces of 16 crystals), and five elements' mean surface energies within 21% of measurement; compounds' are untested."}, "notes": ["The surface stress is rough: in our test on one face of a metal, it went from 0.8 to 1.9 N/m with the mesh and the thickness.", "The cut breaks 25.8 Y–Ge (3.05 to 3.13 Å) bonds per nm², for the two new faces together.", "The slab's two sides differ, so its energy and stress are their means, and any pair of numbers is in the order of the terminations.", "The slab is bare and stoichiometric. A learned potential (PET-OMat) chose its cut and starting positions, from which r²SCAN relaxed it, with its middle held. A reconstruction may have been missed, and no other thickness was tried."], "values": {"mean_surface_energy_J_per_m2": 1.38, "work_function_eV": [5.15, 2.49], "mean_tensile_surface_stress_averaged_over_directions_N_per_m": 0.1, "outer_atoms_move_out_from_slab_middle_A": [{"Ge": 0.02}, {"Y": -0.36}]}, "structure": {"cell": {"a": 3.992, "b": 16.644, "c": 3.881}, "sites": [["Y", "4c", 0, 0.1068, 0.25], ["Ge", "4c", 0, 0.4526, 0.25], ["Ge", "4c", 0, 0.7455, 0.25]], "relaxed_in": "r²SCAN", "starting_structure": "a guess, made by putting other elements into another crystal's structure, and relaxing or resizing it with learned potentials", "slab": {"atoms": 12, "thickness_A": 16.6, "surface_cell": {"a": 3.88, "b": 3.99, "gamma": 90.0}}}, "ground_state": {"method": "r²SCAN", "program": "dft", "energy_above_hull_meV_per_atom": 33, "magnetic_order": "none"}, "run_times": {"this_property": ["The learned potential PET-OMat, first guess at the structure, which DFT may not use (6 atoms): 8 s on 4 vCPUs (Intel Xeon).", "The learned potential PET-OMat, screening and relaxations of candidate slabs, 3 runs (at most 112 atoms): from 27 s (1 face) to 3.7 min (14 faces) on 16 vCPUs, summing to 4.8 min.", "r²SCAN relaxation in a fixed cell, 4 runs (cell with vacuum): from 12 s (12 atoms, 100 k-points, 4 steps) to 48 s (24 atoms, 50 k-points, 8 steps) on 16 vCPUs (AMD EPYC), summing to 2.3 min.", "r²SCAN single point, 7 runs: from 9 s (6 atoms, 1,568 k-points) to 62 s (30 atoms, 70 k-points, cell with vacuum) on 16 vCPUs, summing to 3.2 min.", "Together these used 2.8 vCPU-hours.", "These runs were for 4 cuts of its faces together."]}}